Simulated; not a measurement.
{"formula": "Mg2Rh3Ge2", "space_group": "R3m", "property": "Bader charges", "method": {"name": "r²SCAN, with Bader's analysis of the density", "program": "our DFT code", "known_error": "In our tests on over 100 crystals, our DFT code's and VASP's mean charges of an element differed by 0.01 e in the median, and by about 0.3 e at most, in perchlorates, where our DFT code's match a calculation with all the electrons."}, "notes": ["Sites are numbered by element in the order of the structure's list, and are given only where an element's atoms differ by 0.05 e or more.", "A Bader charge is not an oxidation state: in a salt it's usually smaller, and in an alloy it also counts how the atoms share the space.", "Our own script averages the atoms' charges, and gives any maximum of the density on a bond between two like atoms of a non-metal or metalloid to those atoms.", "Electrons between the atoms, as in an electride, count as an atom's unless the density has a maximum there."], "values": {"mean_charges_e": {"Mg": 1.61, "Rh": -1.04, "Ge": -0.05}, "charges_of_unlike_sites_e": {"Rh1": -1.31, "Rh2": -1.04, "Rh3": -0.76, "Ge1": 0.18, "Ge2": -0.28}, "mean_basin_volumes_Å3": {"Mg": 5.4, "Rh": 20.3, "Ge": 18.1}}, "structure": {"cell": {"a": 4.264, "c": 20.566}, "sites": [["Mg", "3a", 0, 0, 0], ["Mg", "3a", 0, 0, 0.481], ["Rh", "3a", 0, 0, 0.1234], ["Rh", "3a", 0, 0, 0.6125], ["Rh", "3a", 0, 0, 0.87], ["Ge", "3a", 0, 0, 0.2467], ["Ge", "3a", 0, 0, 0.7418]], "relaxed_in": "r²SCAN", "starting_structure": "a calculated one from the Open Quantum Materials Database"}, "ground_state": {"method": "r²SCAN", "program": "our DFT code", "energy_above_hull_meV_per_atom": 59, "magnetic_order": "none"}, "run_times": {"this_property": ["Our DFT code, r²SCAN single point with Bader charges (7 atoms, 864 k-points): 25 s on 4 vCPUs (AMD EPYC)."]}}